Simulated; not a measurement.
{"reaction": "Sb(OtBu)3 + NH3 → Sb(NH2)(OtBu)2 + tBuOH", "what": "Exchange of OtBu in tris(tert-butoxo)antimony with NH3, in the gas", "ligands": {"OtBu": "tert-butoxo", "NH2": "amido"}, "about": "Each species is calculated as one uncharged molecule in vacuum, in its lowest form found, whatever its form in a real solid, liquid or vapour. Molecules are chosen to fill series, and some have never been made.", "series": ["Exchange of OtBu in M(OtBu)3 with NH3, in the gas", "Exchange of X in SbX3 with NH3, in the gas"], "method": {"program": "The DFT code, in Gaussian basis sets, with all electrons and scalar relativity (X2C).", "structures": "Shapes, conformers and spins were searched with the learned potential OrbMol-v2. The lowest few of each spin were then relaxed in PBE0-D3(BJ), which also gave the harmonic vibrations. That used x2c-TZVPPall on C and H, and the energies' basis on other atoms.", "energies": "Single points on those structures, each with a search for lower electronic states, in x2c-TZVPPall (quadruple zeta from K on) with added diffuse functions, and with no counterpoise correction. Open shells are unrestricted, and so is a singlet where that lowers it. Each species has the spin that is lowest in ωB97M-V, which is the main method. ωB97M(2) is a double hybrid.", "CCSD(T)": "On restricted Hartree–Fock orbitals, in x2c-TZVPPall, plus MP2's change on going to x2c-QZVPPall with added diffuse functions. Hf to Hg instead have cc-pwCVTZ-PP and cc-pwCVQZ-PP, with core potentials. The valence is correlated, with any shells just under it, and the rest is frozen. It isn't extrapolated to a complete basis.", "thermal_terms": "An ideal gas at 1 bar, of rigid rotors with PBE0-D3(BJ)'s unscaled harmonic vibrations. The entropy of modes under about 100 cm⁻¹ is damped by Grimme's formula. Only one conformer counts, so entropies and free energies of floppy molecules are rough. All the methods share these terms, and the spin–orbit shift.", "charges_and_bond_orders": "Intrinsic charges and spin populations come from the DFT code's own form of intrinsic atomic orbitals, and bond orders are Wiberg–Mayer indices in similar orbitals.", "spin_orbit_coupling": "Its shift is that of self-consistent two-component PBE0, in a triple-zeta basis with spin–orbit core potentials on heavy atoms. A light degenerate radical has its first-order lowering instead, and a free F, Cl or Br atom has its hydride's shift plus that lowering (an atom's from the DFT code's built-in PBE atom)."}, "check_against_measurements": "This reaction counts as unchecked, as the check had too few cases like it. On 30 measured exchange enthalpies (nearly all the mean, per ligand, of replacing all of a centre's halides, methyls or hydrides with HF or water), ωB97M-V is off by a mean of 5 kJ/mol (11%), and passes the marks that were set beforehand.", "check_of_the_search": "Of 139 random reactions that were searched again, with 2.5 times the effort and other random starts, 0 of 263 species and 2 of 32 saddles came out over 4 kJ/mol lower. The largest fall in a barrier was 41 kJ/mol (13%). The reaction enthalpies moved by a mean of 0.1 kJ/mol (0.04%). That leaves out 1 whose repeat hadn't ended.", "products_less_reactants": {"enthalpy_at_298_K_kJ_per_mol": {"ωB97M-V": 37.4, "PBE0-D3(BJ)": 33.4, "r²SCAN-D4": 37.6, "ωB97M(2)": 39.1, "CCSD(T)": 38.6}, "agreement": "The 5 values agree on its sign. They span 6 kJ/mol, or 15% of ωB97M-V's.", "its_parts_kJ_per_mol": {"ωB97M-V electronic energy": 38.3, "spin–orbit shift": -0.2, "PBE0-D3(BJ) zero-point energy": 2.6, "heating to 298 K": -3.3}, "PBE0-D3(BJ)_entropy_at_298_K_J_per_mol_K": 41, "ωB97M-V_Gibbs_energy_at_1_bar_kJ_per_mol": {"298 K": 25, "500 K": 14, "700 K": 2}, "D3(BJ)_dispersion's_part_of_PBE0's_value_kJ_per_mol": 13.1}, "barrier": {"path": "One step, in the reactant's spin, in which one molecule of the co-reactant binds to the centre, and passes a hydrogen to the leaving ligand's donor atom. No other mechanism was searched, and one may be faster. Any complex of the two reactants isn't calculated here. Where a Lewis acid meets a base such as NH3 or H2O, the barrier from their complex can be higher by 100 kJ/mol or more.", "search": "It's the lowest found in 48 tries with the learned potential OrbMol-v2, refined in PBE0-D3(BJ). Only the potential's own saddle, which lies close by, was followed downhill to both sides.", "check_against_measurements": "This kind of step is unchecked, as the check had no such case. A check on 9 measured activation energies (of β-hydride elimination from alkyls of B, Al and Ga, and of the decay of SiH4, Si2H6 and GeH4) missed its marks, as only 5 gave a saddle in PBE0. With ωB97M-V added for such saddles, 9 of the same cases give one, and ωB97M-V is off by a mean of 10 kJ/mol (6.3%), and most on Si2H6, whose saddle lies under its products. Its changes between like molecules are 83% off, and too few are clear for a verdict.", "from_the_separate_reactants_to_the_saddle_without_tunnelling": {"enthalpy_at_298_K_kJ_per_mol": {"ωB97M-V": 55.8, "PBE0-D3(BJ)": 42.7, "r²SCAN-D4": 41.2, "ωB97M(2)": 58.6}, "agreement": "The 4 values agree on its sign. They span 17 kJ/mol, or 31% of ωB97M-V's.", "its_parts_kJ_per_mol": {"ωB97M-V electronic energy": 62.8, "spin–orbit shift": 0.0, "PBE0-D3(BJ) zero-point energy": -2.4, "heating to 298 K": -4.7}, "PBE0-D3(BJ)_entropy_at_298_K_J_per_mol_K": -157, "ωB97M-V_Gibbs_energy_at_1_bar_kJ_per_mol": {"298 K": 103, "500 K": 135, "700 K": 167}, "D3(BJ)_dispersion's_part_of_PBE0's_value_kJ_per_mol": -9.4}, "saddle_in_PBE0-D3(BJ)": {"imaginary_wavenumber_cm⁻¹": 894, "breaking": [{"bond": "N–H", "length_Å": 1.201, "order": 0.52}, {"bond": "Sb–O", "length_Å": 2.329, "order": 0.32}], "forming": [{"bond": "O–H", "length_Å": 1.286, "order": 0.35}, {"bond": "Sb–N", "length_Å": 2.145, "order": 0.63}], "moving_hydrogen's_intrinsic_charge_e": 0.34, "centre's_intrinsic_charge_e": 1.38, "atoms_Å": "Sb 0.000 0.000 0.000; C 2.506 -0.594 -2.364; C 1.257 -1.473 -2.358; C 0.919 -1.892 -3.782; C 1.500 -2.715 -1.502; O 0.139 -0.755 -1.878; H 3.363 -1.128 -2.779; H 2.769 -0.277 -1.352; H 2.332 0.297 -2.969; H 0.019 -2.509 -3.786; H 0.729 -1.009 -4.395; H 1.736 -2.461 -4.234; H 2.320 -3.319 -1.896; H 0.601 -3.334 -1.478; H 1.761 -2.438 -0.476; C 0.028 2.710 -1.765; C -1.385 2.164 -1.609; C -1.869 1.552 -2.916; C -2.324 3.275 -1.163; O -1.443 1.173 -0.582; H 0.050 3.518 -2.499; H 0.709 1.930 -2.114; H 0.393 3.109 -0.815; H -1.876 2.300 -3.713; H -2.885 1.173 -2.793; H -1.222 0.724 -3.202; H -2.381 4.060 -1.919; H -3.326 2.875 -1.003; H -1.979 3.717 -0.227; C -0.810 2.320 2.756; C -1.637 1.046 2.882; C -3.070 1.306 2.428; C -1.623 0.559 4.326; O -1.054 0.049 2.076; H -0.826 2.677 1.725; H 0.226 2.125 3.043; H -1.201 3.112 3.398; H -3.543 2.084 3.032; H -3.078 1.615 1.383; H -3.667 0.395 2.526; H -2.194 -0.368 4.414; H -2.062 1.298 5.001; H -0.599 0.360 4.644; N -1.494 -1.491 0.383; H -1.630 -0.890 1.413; H -2.220 -1.389 -0.317; H -1.183 -2.452 0.417"}}, "rates": {"method": "Transition-state theory for this one path, with no tunnelling or recrossing, for a free precursor molecule in 100 Pa of the co-reactant. It's capped where the step or its reverse would outrun the collisions of hard spheres 5 Å across. Where the two bind by over about 90 kJ/mol, most of the precursor can be held as their complex, and reacts more slowly than this. It's the forward rate alone, in the high-pressure limit, so a small molecule at a reactor's pressure can be far slower, and a surface far faster. The rates aren't checked against measurements, and an error of 10 kJ/mol changes one 8-fold at 300 °C. The methods share their entropies, whose error can be tenfold too, and isn't in the spread.", "200 °C": {"log10_of_the_rate_per_s": {"ωB97M-V": -4.5, "PBE0-D3(BJ)": -3.0, "r²SCAN-D4": -2.9, "ωB97M(2)": -4.8}, "spread_across_methods_in_powers_of_ten": 1.9, "in_ωB97M-V": {"set_by": "the saddle", "ΔH_kJ_per_mol": 56, "log10_of_the_prefactor_of_exp(−ΔH/RT)_per_s": 1.7}}, "300 °C": {"log10_of_the_rate_per_s": {"ωB97M-V": -3.3, "PBE0-D3(BJ)": -2.1, "r²SCAN-D4": -2.0, "ωB97M(2)": -3.6}, "spread_across_methods_in_powers_of_ten": 1.6, "in_ωB97M-V": {"set_by": "the saddle", "ΔH_kJ_per_mol": 57, "log10_of_the_prefactor_of_exp(−ΔH/RT)_per_s": 1.8}}, "400 °C": {"log10_of_the_rate_per_s": {"ωB97M-V": -2.5, "PBE0-D3(BJ)": -1.5, "r²SCAN-D4": -1.4, "ωB97M(2)": -2.7}, "spread_across_methods_in_powers_of_ten": 1.4, "in_ωB97M-V": {"set_by": "the saddle", "ΔH_kJ_per_mol": 58, "log10_of_the_prefactor_of_exp(−ΔH/RT)_per_s": 2.0}}}, "species": [{"species": "Sb(OtBu)3", "name": "tris(tert-butoxo)antimony", "formula": "C12H27O3Sb", "spin": "singlet", "starts_relaxed": {"by the learned potential": 48, "by DFT, until clearly higher": 2}, "in_PBE0-D3(BJ)": {"bonds_to_the_centre": [{"ligand": "OtBu", "count": 1, "distances_Å": {"Sb–O": 1.968}, "bond_order": 0.71, "relaxed_force_constant_N_per_m": 280, "ligand's_intrinsic_charge_e": -0.48}, {"ligand": "OtBu", "count": 1, "distances_Å": {"Sb–O": 1.931}, "bond_order": 0.79, "relaxed_force_constant_N_per_m": 323, "ligand's_intrinsic_charge_e": -0.46}, {"ligand": "OtBu", "count": 1, "distances_Å": {"Sb–O": 1.948}, "bond_order": 0.74, "relaxed_force_constant_N_per_m": 308, "ligand's_intrinsic_charge_e": -0.47}], "angles_degrees": {"O–Sb–O": [93, 96, 100]}, "centre's_charge_e": {"intrinsic": 1.42, "Bader": 1.9}, "dipole_moment_D": 1.82, "highest_filled_level_eV": -6.97, "orbital_gap_eV": 6.57, "zero_point_energy_kJ_per_mol": 989.0, "entropy_at_298_K_J_per_mol_K": 638, "strongest_harmonic_infrared_bands_[cm⁻¹,km/mol]": [[973, 522], [1212, 396], [1388, 124], [3049, 95], [3134, 261]], "atoms_Å": "Sb 0.000 0.000 0.000; C 2.026 -0.951 -2.510; C 0.837 -1.857 -2.213; C 0.258 -2.398 -3.512; C 1.256 -3.006 -1.305; O -0.217 -1.118 -1.605; H 2.803 -1.493 -3.052; H 2.474 -0.570 -1.587; H 1.712 -0.096 -3.109; H -0.610 -3.025 -3.302; H -0.062 -1.574 -4.150; H 0.996 -2.994 -4.051; H 2.022 -3.624 -1.780; H 0.396 -3.638 -1.078; H 1.668 -2.631 -0.364; C -1.491 3.330 -0.790; C -0.506 2.563 -1.661; C 0.478 3.517 -2.319; C -1.242 1.755 -2.718; O 0.294 1.724 -0.819; H -2.067 4.035 -1.393; H -0.953 3.890 -0.023; H -2.179 2.639 -0.302; H -0.046 4.226 -2.964; H 1.196 2.961 -2.924; H 1.027 4.076 -1.560; H -1.804 2.425 -3.372; H -0.539 1.186 -3.327; H -1.939 1.054 -2.259; C -2.215 -2.013 1.190; C -2.868 -0.832 0.483; C -3.933 -0.214 1.376; C -3.472 -1.278 -0.841; O -1.924 0.207 0.223; H -1.740 -1.693 2.121; H -1.465 -2.485 0.548; H -2.958 -2.773 1.435; H -4.729 -0.930 1.586; H -3.495 0.110 2.322; H -4.370 0.657 0.885; H -3.943 -0.429 -1.340; H -4.230 -2.049 -0.683; H -2.693 -1.671 -1.494"}}, {"species": "NH3", "name": "ammonia", "formula": "H3N", "smiles": "N", "spin": "singlet"}, {"species": "Sb(NH2)(OtBu)2", "name": "amidobis(tert-butoxo)antimony", "formula": "C8H20NO2Sb", "spin": "singlet", "starts_relaxed": {"by the learned potential": 40, "by DFT, until clearly higher": 2}, "in_PBE0-D3(BJ)": {"bonds_to_the_centre": [{"ligand": "NH2", "count": 1, "distances_Å": {"Sb–N": 2.02}, "bond_order": 0.88, "relaxed_force_constant_N_per_m": 253, "ligand's_intrinsic_charge_e": -0.37}, {"ligand": "OtBu", "count": 1, "distances_Å": {"Sb–O": 1.943}, "bond_order": 0.76, "relaxed_force_constant_N_per_m": 308, "ligand's_intrinsic_charge_e": -0.48}, {"ligand": "OtBu", "count": 1, "distances_Å": {"Sb–O": 1.964}, "bond_order": 0.73, "relaxed_force_constant_N_per_m": 293, "ligand's_intrinsic_charge_e": -0.48}], "angles_degrees": {"N–Sb–O": [88, 101], "O–Sb–O": [99]}, "centre's_charge_e": {"intrinsic": 1.32, "Bader": 1.8}, "dipole_moment_D": 1.64, "highest_filled_level_eV": -6.88, "orbital_gap_eV": 6.31, "zero_point_energy_kJ_per_mol": 725.9, "entropy_at_298_K_J_per_mol_K": 548, "strongest_harmonic_infrared_bands_[cm⁻¹,km/mol]": [[530, 128], [975, 264], [988, 98], [1212, 207], [3134, 138]], "atoms_Å": "Sb 0.000 0.000 0.000; N -0.309 0.696 1.870; H 0.516 0.665 2.454; H -1.046 0.170 2.324; C -2.969 1.840 -0.030; C -1.781 2.421 -0.782; C -1.144 3.549 0.018; C -2.225 2.924 -2.148; O -0.790 1.428 -1.054; H -2.674 1.491 0.959; H -3.739 2.604 0.096; H -3.400 1.001 -0.577; H -0.816 3.181 0.990; H -1.857 4.362 0.173; H -0.281 3.946 -0.521; H -2.966 3.720 -2.045; H -1.369 3.313 -2.701; H -2.667 2.110 -2.725; C -2.037 -1.630 -2.114; C -1.983 -2.159 -0.686; C -1.015 -3.331 -0.591; C -3.371 -2.584 -0.234; O -1.587 -1.136 0.223; H -2.411 -2.398 -2.794; H -2.690 -0.759 -2.176; H -1.045 -1.332 -2.465; H -0.957 -3.688 0.438; H -0.012 -3.033 -0.910; H -1.334 -4.159 -1.228; H -3.338 -2.936 0.798; H -4.057 -1.737 -0.285; H -3.758 -3.386 -0.865"}}, {"species": "tBuOH", "name": "tert-butanol", "formula": "C4H10O", "smiles": "CC(C)(C)O", "spin": "singlet"}], "run_times": ["search over shapes, conformers and spins, with the learned potential OrbMol-v2, 4 runs (4 to 43 atoms): 11 to 413 s each on 4 vCPUs (AMD EPYC, Intel Xeon).", "PBE0-D3(BJ) relaxations and vibrations, in the DFT code, 2 runs (32 to 43 atoms): 459 to 957 s each on 16 vCPUs (AMD EPYC).", "single points in four functionals, with PBE0's charges and bond orders, in the DFT code, 3 runs (32 to 47 atoms): 254 to 435 s each on 16 vCPUs (AMD EPYC).", "PBE0-D3(BJ) relaxations and vibrations, in the DFT code, 2 runs (4 to 15 atoms): 7 to 30 s each on 4 vCPUs (AMD EPYC).", "single points in four functionals, with PBE0's charges and bond orders, in the DFT code, 2 runs (4 to 15 atoms): 15 to 38 s each on 4 vCPUs (AMD EPYC).", "PBE0 single points without and with spin–orbit coupling, in the DFT code, 3 runs (32 to 47 atoms): 28 to 46 s each on 16 vCPUs (AMD EPYC).", "CCSD(T) in a triple-zeta basis, and MP2 in a quadruple-zeta one, in the DFT code, 2 runs (32 to 43 atoms): 54 to 182 s each on one H200.", "PBE0 single points without and with spin–orbit coupling, in the DFT code, 2 runs (4 to 15 atoms): 3 to 5 s each on 4 vCPUs (AMD EPYC).", "CCSD(T) in a triple-zeta basis, and MP2 in a quadruple-zeta one, in the DFT code (4 atoms): 3 s on 4 vCPUs (AMD EPYC).", "CCSD(T) in a triple-zeta basis, and MP2 in a quadruple-zeta one, in the DFT code (15 atoms): 28 s on 16 vCPUs (AMD EPYC).", "search for the saddle point, with the learned potential OrbMol-v2 (47 atoms): 3,387 s on 4 vCPUs (AMD EPYC).", "PBE0-D3(BJ) saddle search and vibrations, in the DFT code (47 atoms): 782 s on 16 vCPUs (AMD EPYC)."]}